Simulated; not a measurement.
{"material": "amorphous SiO₂/largely crystalline HfO₂ with an oxide layer of 75% Eu and 25% Rb", "family": "dipole layers between amorphous silica and largely crystalline hafnia", "design": {"dopant": "Rb", "codopant": "Eu", "share": 75}, "added_cations_1e14_per_cm2": {"Eu": 5.44, "Rb": 1.81}, "method": "Learned potentials made this structure. NEP89 quenched the two films, and PET-MAD relaxed them, and then, with every mass set to 25 u, melted the middle of the stack at 5000 K, held it at 3200 K for 4.5 ps, cooled it to 1400 K in 9 ps and then to 100 K, and relaxed it. r²SCAN in VASP at 420 eV (PAW, Γ point, dipole correction) then relaxed it for up to 12 steps, towards 0.12 eV/Å. Atoms tagged 0 stayed where the potentials put them, and those tagged 2 moved as one body. A threshold shift is the vacuum step of a blank, which is the same stack with a layer of HfO₂, less this stack's. The learned potential is poor for open 4f shells, so it melted Y in place of Eu, and only the DFT relaxation tells the two apart. There Eu is trivalent, with its 4f electrons held in the core, so their levels are left out of the gap. Our DFT code has no PAW file of Eu, Gd or Yb with 4f in the core, so VASP calculated these cells. The undoped ones are our DFT code's.", "check_against_measurements": "This method missed its check: for six elements, differences between mean shifts were 0.32 V off, where 0.25 was allowed and predicting no change gives 0.44. That supports a large change's direction, and not its size. The other quantities are unchecked. No measured shift was compared for Eu. No measured shift was compared for Rb.", "limits": "There is no silicon channel, gate metal or fixed charge, and the layer was put at the interface by hand. The potentials have no explicit long-range electrostatics. PET-MAD's energies favour large dipoles more than r²SCAN's do, so it probably exaggerates differences between layers. The slab's free faces can set its gap. The melt's height is fixed by an assumed volume for each oxide, which the added thickness mostly repeats.", "note": "This is one small glass. Its step scatters from glass to glass by 0.6 to 1.2 V, depending on the layer, so only the mean of many is a prediction. A state's shares are of its weight inside VASP's PAW spheres, and another division would give other shares.", "zero_of_the_shifts": "The blank only adds HfO₂ to HfO₂, which should shift nothing, yet its vacuum step lies 0.26 ± 0.05 V from that of the stack with no layer, for an unknown cause. So the zero of these shifts is unsure by about that much, and those from the blank were mostly more negative than the measured ones.", "threshold_shift_of_all_cells_V": {"mean": -0.809, "standard_error": 0.083, "cells": 127, "mean_from_the_stack_with_no_layer": -0.547}, "r2SCAN": {"vacuum_step_hafnia_less_silica_eV": -0.373, "slab_gap_eV": 4.137, "highest_filled_state_shares": {"O": 0.94, "Si": 0.0, "Hf": 0.05, "Eu": 0.0, "Rb": 0.0}, "lowest_empty_state_shares": {"O": 0.4, "Si": 0.17, "Hf": 0.03, "Eu": 0.39, "Rb": 0.01}, "threshold_shift_V": -1.571, "largest_force_left_eV_per_angstrom": 0.075, "dopants": {"Eu": {"effective_coordination_number": 5.43, "oxygen_bond_angstrom": 2.291, "share_of_its_oxygens_on_Si": 0.4, "share_of_its_oxygens_on_Hf": 0.77}, "Rb": {"effective_coordination_number": 5.79, "oxygen_bond_angstrom": 2.898, "share_of_its_oxygens_on_Si": 0.5, "share_of_its_oxygens_on_Hf": 0.64}}, "Si_O_Si_bridges": 42, "oxygens_on_one_Si": 12, "O_O_bonds": 0}, "structure_from_the_learned_potentials": {"cell_angstrom": [10.5, 10.5, 29.0], "elements": "O O O O O Si Si O Si Si Si Si O O O O O O Si O O O Si O Si Si O Si Si O O O O O O Si O O O O Si O O O O Si Si Si O O O Si Si Si O O O O O O O Si O O O Si O O Si Si O O Hf Hf O Hf Hf O Hf O O O O O Hf O O O O Hf O O Hf Hf Hf Hf Hf O Hf O O Hf Hf O O O O O O O O Hf O O Hf O Hf O O O O O Hf O O Hf O O O O O Hf O O O O Hf O Hf O O O Hf O O O Eu O O O Eu Eu O O Eu O Rb Rb Eu O O Eu", "tags": "111000101010110100111100010011000101110011101011010100111101110001110000212121122211121111122121111122212111222222222221211111122122211121121222111111111111111111", "positions_angstrom": [[7.966, 8.587, 11.716], [1.405, 7.689, 9.873], [9.506, 10.143, 16.4], [3.056, 2.138, 5.154], [9.836, 2.84, 7.446], [6.588, 8.017, 8.403], [9.198, 6.625, 15.304], [6.633, 6.939, 7.199], [2.839, 8.194, 9.268], [5.746, 5.693, 6.711], [6.417, 1.965, 11.059], [9.728, 3.36, 5.892], [9.597, 9.774, 10.174], [3.596, 3.268, 12.763], [7.892, 8.933, 8.249], [2.744, 1.496, 10.998], [4.562, 0.267, 6.321], [6.863, 2.815, 7.386], [7.917, 7.174, 10.885], [2.278, 4.03, 10.682], [7.531, 0.762, 11.023], [6.673, 7.304, 9.839], [1.737, 2.535, 5.987], [1.404, 1.349, 7.063], [3.181, 6.99, 6.567], [0.125, 7.028, 9.129], [0.522, 5.616, 8.396], [4.098, 9.515, 7.188], [0.303, 9.193, 16.318], [4.697, 8.217, 13.134], [2.936, 9.624, 8.339], [5.341, 8.984, 8.077], [10.031, 4.957, 6.017], [0.533, 2.536, 12.046], [1.696, 6.51, 6.165], [1.504, 2.524, 10.745], [3.704, 8.14, 10.657], [4.988, 4.797, 11.17], [3.284, 7.019, 8.201], [5.412, 4.876, 8.072], [3.44, 7.69, 12.215], [0.653, 1.973, 9.485], [7.059, 3.279, 11.862], [1.871, 3.975, 6.756], [5.21, 1.347, 11.982], [6.883, 3.196, 5.792], [3.462, 4.539, 11.719], [3.654, 1.659, 12.339], [3.531, 8.483, 6.065], [9.326, 5.305, 16.306], [0.426, 2.668, 5.032], [6.334, 4.767, 12.129], [5.512, 3.273, 8.187], [0.095, 1.511, 8.019], [10.278, 8.23, 8.077], [9.85, 6.154, 13.884], [9.358, 6.829, 10.155], [3.098, 6.008, 12.394], [6.562, 4.777, 5.662], [3.466, 7.489, 15.36], [9.483, 0.055, 12.749], [9.337, 9.442, 8.608], [9.449, 0.382, 7.921], [4.343, 6.039, 5.986], [8.344, 2.953, 5.184], [8.658, 10.092, 11.464], [5.782, 2.555, 9.661], [7.541, 5.829, 11.73], [0.892, 5.282, 6.857], [4.426, 1.811, 5.944], [4.299, 2.592, 7.368], [5.72, 2.302, 5.096], [7.347, 1.793, 23.538], [0.259, 2.608, 19.883], [2.094, 0.65, 23.958], [9.056, 5.142, 18.406], [3.846, 1.8, 23.538], [7.754, 6.554, 18.932], [2.18, 0.719, 17.992], [2.091, 5.903, 23.966], [0.344, 3.053, 21.959], [9.094, 8.343, 23.907], [1.845, 5.176, 16.544], [3.632, 9.741, 18.236], [3.914, 2.9, 19.753], [5.599, 0.65, 23.961], [1.217, 4.322, 14.218], [5.6, 9.555, 20.307], [3.884, 4.534, 18.503], [7.278, 2.717, 19.81], [8.962, 1.566, 20.095], [0.342, 5.579, 22.151], [3.842, 7.053, 23.536], [3.459, 9.334, 14.614], [9.095, 9.711, 22.429], [5.768, 5.455, 18.557], [7.149, 8.289, 19.765], [5.665, 4.218, 20.333], [0.635, 3.554, 16.056], [0.998, 9.225, 17.768], [9.092, 5.901, 23.969], [0.343, 1.796, 23.539], [5.595, 9.714, 22.433], [5.552, 1.706, 19.835], [5.594, 5.906, 23.965], [2.121, 9.538, 20.386], [7.291, 4.063, 18.278], [1.947, 4.204, 20.273], [7.346, 0.328, 22.141], [5.593, 3.092, 23.913], [9.095, 3.088, 23.921], [2.093, 9.717, 22.429], [2.091, 8.344, 23.902], [0.343, 8.305, 21.949], [7.345, 7.05, 23.538], [0.343, 0.332, 22.143], [9.094, 4.46, 22.446], [7.353, 3.051, 21.96], [5.59, 8.346, 23.908], [2.547, 7.074, 19.316], [3.845, 8.305, 21.95], [9.147, 4.149, 20.237], [1.953, 5.353, 18.576], [0.115, 6.318, 18.835], [2.179, 1.738, 19.78], [8.883, 0.211, 18.398], [3.861, 1.871, 17.893], [7.349, 8.3, 21.951], [3.843, 5.578, 22.153], [5.572, 5.738, 16.666], [3.847, 0.331, 22.145], [5.594, 4.466, 22.443], [2.096, 3.091, 23.913], [9.036, 9.29, 20.049], [7.462, 1.487, 17.998], [7.251, 9.367, 18.116], [0.342, 7.052, 23.535], [5.354, 7.185, 19.474], [3.811, 8.541, 19.819], [9.093, 0.645, 23.959], [0.213, 1.113, 18.434], [7.346, 5.577, 22.152], [2.091, 4.464, 22.442], [3.846, 3.053, 21.956], [1.651, 1.885, 16.215], [7.793, 7.355, 15.2], [0.541, 8.22, 19.718], [9.822, 2.618, 14.704], [5.951, 5.05, 13.645], [2.998, 0.736, 13.488], [1.683, 6.449, 14.602], [5.688, 6.814, 14.914], [2.178, 8.268, 13.032], [4.856, 10.141, 15.694], [5.511, 0.333, 17.924], [1.428, 9.746, 15.242], [4.314, 3.381, 15.646], [7.406, 10.242, 14.646], [0.617, 0.965, 13.917], [10.449, 7.653, 15.821], [0.258, 3.767, 18.141], [9.861, 4.066, 13.142]]}, "structure_after_r2SCAN": {"cell_angstrom": [10.5, 10.5, 29.0], "elements": "O O O O O Si Si O Si Si Si Si O O O O O O Si O O O Si O Si Si O Si Si O O O O O O Si O O O O Si O O O O Si Si Si O O O Si Si Si O O O O O O O Si O O O Si O O Si Si O O Hf Hf O Hf Hf O Hf O O O O O Hf O O O O Hf O O Hf Hf Hf Hf Hf O Hf O O Hf Hf O O O O O O O O Hf O O Hf O Hf O O O O O Hf O O Hf O O O O O Hf O O O O Hf O Hf O O O Hf O O O Eu O O O Eu Eu O O Eu O Rb Rb Eu O O Eu", "tags": "111000101010110100111100010011000101110011101011010100111101110001110000212121122211121111122121111122212111222222222221211111122122211121121222111111111111111111", "positions_angstrom": [[7.928, 8.53, 11.684], [1.394, 7.689, 9.854], [9.196, 10.181, 16.159], [3.056, 2.138, 5.154], [9.836, 2.84, 7.446], [6.588, 8.017, 8.403], [8.913, 6.644, 15.141], [6.633, 6.939, 7.199], [2.823, 8.2, 9.25], [5.746, 5.693, 6.711], [6.354, 1.908, 11.026], [9.728, 3.36, 5.892], [9.571, 9.748, 10.171], [3.532, 3.287, 12.688], [7.892, 8.933, 8.249], [2.713, 1.519, 10.934], [4.562, 0.267, 6.321], [6.863, 2.815, 7.386], [7.899, 7.125, 10.861], [2.235, 4.049, 10.602], [7.441, 0.69, 10.948], [6.655, 7.277, 9.819], [1.737, 2.535, 5.987], [1.404, 1.349, 7.063], [3.181, 6.99, 6.567], [0.113, 7.03, 9.118], [0.522, 5.616, 8.396], [4.098, 9.515, 7.188], [-0.025, 9.209, 16.132], [4.538, 8.287, 13.089], [2.936, 9.624, 8.339], [5.341, 8.984, 8.077], [10.031, 4.957, 6.017], [0.454, 2.558, 11.961], [1.696, 6.51, 6.165], [1.469, 2.549, 10.71], [3.704, 8.155, 10.606], [4.942, 4.773, 11.06], [3.284, 7.019, 8.201], [5.412, 4.876, 8.072], [3.338, 7.717, 12.141], [0.629, 1.977, 9.46], [7.007, 3.233, 11.805], [1.871, 3.975, 6.756], [5.146, 1.336, 11.969], [6.883, 3.196, 5.792], [3.417, 4.554, 11.64], [3.583, 1.667, 12.302], [3.531, 8.483, 6.065], [8.998, 5.307, 16.121], [0.426, 2.668, 5.032], [6.27, 4.727, 12.037], [5.512, 3.273, 8.187], [0.095, 1.511, 8.019], [10.275, 8.231, 8.059], [9.544, 6.193, 13.707], [9.345, 6.806, 10.126], [3.065, 6.026, 12.302], [6.562, 4.777, 5.662], [3.207, 7.513, 15.259], [9.331, 0.052, 12.73], [9.335, 9.442, 8.603], [9.449, 0.382, 7.921], [4.343, 6.039, 5.986], [8.344, 2.953, 5.184], [8.583, 10.048, 11.434], [5.736, 2.52, 9.635], [7.533, 5.723, 11.617], [0.892, 5.282, 6.857], [4.426, 1.811, 5.944], [4.299, 2.592, 7.368], [5.72, 2.302, 5.096], [6.914, 1.752, 23.325], [-0.154, 2.588, 19.692], [1.661, 0.608, 23.744], [8.646, 5.106, 18.22], [3.413, 1.758, 23.325], [7.373, 6.517, 18.809], [1.766, 0.692, 17.869], [1.658, 5.862, 23.752], [-0.089, 3.012, 21.746], [8.661, 8.302, 23.694], [1.489, 5.171, 16.388], [3.183, 9.692, 18.022], [3.499, 2.873, 19.567], [5.166, 0.608, 23.748], [0.922, 4.323, 14.048], [5.176, 9.528, 20.076], [3.486, 4.513, 18.342], [6.884, 2.691, 19.617], [8.557, 1.543, 19.898], [-0.091, 5.537, 21.938], [3.409, 7.012, 23.322], [3.217, 9.34, 14.524], [8.662, 9.669, 22.216], [5.373, 5.418, 18.417], [6.739, 8.27, 19.563], [5.256, 4.197, 20.141], [0.226, 3.619, 15.882], [0.582, 9.249, 17.615], [8.659, 5.86, 23.755], [-0.09, 1.755, 23.325], [5.162, 9.673, 22.219], [5.148, 1.714, 19.641], [5.161, 5.864, 23.752], [1.711, 9.52, 20.175], [6.895, 4.037, 18.093], [1.516, 4.17, 20.076], [6.914, 0.287, 21.927], [5.16, 3.05, 23.699], [8.662, 3.046, 23.708], [1.66, 9.676, 22.216], [1.658, 8.303, 23.688], [-0.09, 8.263, 21.735], [6.912, 7.009, 23.324], [-0.09, 0.29, 21.93], [8.661, 4.419, 22.233], [6.92, 3.01, 21.746], [5.157, 8.304, 23.694], [2.146, 7.024, 19.152], [3.412, 8.264, 21.736], [8.735, 4.116, 20.032], [1.559, 5.324, 18.408], [-0.277, 6.252, 18.58], [1.765, 1.72, 19.624], [8.505, 0.201, 18.217], [3.412, 1.849, 17.724], [6.916, 8.259, 21.738], [3.41, 5.536, 21.939], [5.226, 5.629, 16.523], [3.414, 0.29, 21.932], [5.161, 4.424, 22.23], [1.663, 3.049, 23.7], [8.588, 9.316, 19.896], [7.105, 1.476, 17.81], [6.934, 9.32, 17.91], [-0.091, 7.011, 23.322], [4.952, 7.206, 19.186], [3.386, 8.508, 19.612], [8.66, 0.603, 23.746], [-0.187, 1.114, 18.253], [6.913, 5.536, 21.938], [1.658, 4.422, 22.228], [3.413, 3.012, 21.743], [1.206, 1.911, 16.038], [7.545, 7.436, 15.096], [0.081, 8.164, 19.523], [9.45, 2.712, 14.528], [5.872, 5.048, 13.529], [2.886, 0.771, 13.44], [1.397, 6.472, 14.45], [5.453, 6.83, 14.834], [2.02, 8.292, 12.862], [4.631, 10.125, 15.553], [5.128, 0.281, 17.752], [1.196, 9.716, 15.133], [3.938, 3.381, 15.546], [7.106, 10.34, 14.456], [0.44, 1.068, 13.903], [10.163, 7.659, 15.66], [-0.162, 3.734, 17.941], [9.537, 4.094, 12.884]]}, "run_times": ["melt and quench of 2 cells with the learned potential PET-MAD, 64 runs (162 atoms): 2,958 to 5,435 s each on 4 vCPUs (AMD EPYC, Intel Xeon).", "r²SCAN relaxation in VASP, 127 runs (162 atoms): 1,085 to 6,194 s each on 16 vCPUs (AMD EPYC, Intel Xeon).", "HSE06 single point in VASP, 4 runs (162 atoms): 1,265 to 1,934 s each on 16 vCPUs (AMD EPYC, Intel Xeon)."]}